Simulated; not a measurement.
{"series": "Core levels after adsorption of SiMe3(OH) on hydroxylated crystalline oxides", "what_changes": "the oxide", "about": "These values are gathered from the members' own records, and the series may have further members that aren't given here. A pair of members is compared in the methods that have both. The methods disagree on it if two put it in opposite orders, each by more than any stated margin, and it's otherwise too close to tell if one is within that margin. Signs are counted likewise. A percentage is null where the mean size is within the margin. Agreement between methods doesn't show that they're right.", "quantities": [{"quantity": "Si 2p3/2 binding energy from the clean face's vacuum level, in eV", "methods_and_checks": ["Plane-wave PAW DFT in VASP 6.6.1, as the difference of total energies with and without a core hole, corrected on a surface for the hole's periodic images. Each functional takes the same structure, which r²SCAN+rVV10 in our DFT code relaxed, mostly from a learned potential's proposal. Each element's binding energies are tied to one measured line, so the functionals' agreement on their size shows little, and it's their changes between members that test them. The runs have a frozen core, and on our test molecules r²SCAN's 2p shifts of Al, Si, P and S were on average 6 to 7% larger than all-electron PySCF's, by up to 0.6 eV, and some metals' were off by as large a share or more. A small shift whose initial- and final-state parts nearly cancel can be off by a larger one. A member with unlike atoms of an element gives the sort that its note names. Unless the quantity names an element, that atom can be of another element from one member to the next, as the one that binds comes first. Outside metals each face has its own zero, its vacuum level, so a change of binding energy between faces includes that of their potentials, and spectra wouldn't show it as it stands. Members can differ in their site and coverage, and their own records have the known errors."], "members": [{"member": "α-cristobalite SiO₂(101) with 4.9 single silanols per nm²", "note": "2p3/2 of Si in SiMe3(OH) (which has no bond to the surface), bonded to O and 3 C; its sort is unchecked against measurements", "r²SCAN": 106.62, "HSE06": 106.65, "PBEsol": 106.58}, {"member": "hydroxylated monoclinic HfO₂(-111), with 2.3 terminal OH and 2.3 bridging OH per nm²", "note": "2p3/2 of Si in SiMe3(OH), bonded to O and 3 C; its sort is unchecked against measurements", "r²SCAN": 106.2, "HSE06": 106.24, "PBEsol": 106.13}], "agreement": {"margin": 0.1, "all methods": {"on_each_member's_sign": {"agree": 2, "disagree": 0}, "on_each_pair's_order": {"agree": 1, "disagree": 0}}, "HSE06 against r²SCAN": {"on_each_member's_sign": {"agree": 2, "disagree": 0}, "on_each_pair's_order": {"agree": 1, "disagree": 0}, "mean_difference": 0.035, "mean_absolute_difference_as_percent_of_the_mean_size": 0.0, "mean_absolute_difference_in_changes_between_members_as_percent_of_their_mean_size": 2.4}, "PBEsol against r²SCAN": {"on_each_member's_sign": {"agree": 2, "disagree": 0}, "on_each_pair's_order": {"agree": 1, "disagree": 0}, "mean_difference": -0.055, "mean_absolute_difference_as_percent_of_the_mean_size": 0.1, "mean_absolute_difference_in_changes_between_members_as_percent_of_their_mean_size": 7.1}}}, {"quantity": "shift from free SiMe3(OH)'s Si bonded to O and 3 C, in eV", "methods_and_checks": ["Plane-wave PAW DFT in VASP 6.6.1, as the difference of total energies with and without a core hole, corrected on a surface for the hole's periodic images. Each functional takes the same structure, which r²SCAN+rVV10 in our DFT code relaxed, mostly from a learned potential's proposal. Each element's binding energies are tied to one measured line, so the functionals' agreement on their size shows little, and it's their changes between members that test them. The runs have a frozen core, and on our test molecules r²SCAN's 2p shifts of Al, Si, P and S were on average 6 to 7% larger than all-electron PySCF's, by up to 0.6 eV, and some metals' were off by as large a share or more. A small shift whose initial- and final-state parts nearly cancel can be off by a larger one. A member with unlike atoms of an element gives the sort that its note names. Unless the quantity names an element, that atom can be of another element from one member to the next, as the one that binds comes first. Outside metals each face has its own zero, its vacuum level, so a change of binding energy between faces includes that of their potentials, and spectra wouldn't show it as it stands. Members can differ in their site and coverage, and their own records have the known errors."], "members": [{"member": "α-cristobalite SiO₂(101) with 4.9 single silanols per nm²", "note": "2p3/2 of Si in SiMe3(OH) (which has no bond to the surface), bonded to O and 3 C; counted from free SiMe3(OH)'s Si bonded to O and 3 C; its sort is unchecked against measurements", "r²SCAN": 0.15, "HSE06": 0.15, "PBEsol": 0.12}, {"member": "hydroxylated monoclinic HfO₂(-111), with 2.3 terminal OH and 2.3 bridging OH per nm²", "note": "2p3/2 of Si in SiMe3(OH), bonded to O and 3 C; counted from free SiMe3(OH)'s Si bonded to O and 3 C; its sort is unchecked against measurements", "r²SCAN": -0.28, "HSE06": -0.26, "PBEsol": -0.33}], "agreement": {"margin": 0.1, "all methods": {"on_each_member's_sign": {"agree": 2, "disagree": 0}, "on_each_pair's_order": {"agree": 1, "disagree": 0}}, "HSE06 against r²SCAN": {"on_each_member's_sign": {"agree": 2, "disagree": 0}, "on_each_pair's_order": {"agree": 1, "disagree": 0}, "mean_difference": 0.01, "mean_absolute_difference_as_percent_of_the_mean_size": 4.7, "mean_absolute_difference_in_changes_between_members_as_percent_of_their_mean_size": 4.7}, "PBEsol against r²SCAN": {"on_each_member's_sign": {"agree": 2, "disagree": 0}, "on_each_pair's_order": {"agree": 1, "disagree": 0}, "mean_difference": -0.04, "mean_absolute_difference_as_percent_of_the_mean_size": 18.6, "mean_absolute_difference_in_changes_between_members_as_percent_of_their_mean_size": 4.7}}}, {"quantity": "O 1s binding energy from the clean face's vacuum level, in eV", "methods_and_checks": ["Plane-wave PAW DFT in VASP 6.6.1, as the difference of total energies with and without a core hole, corrected on a surface for the hole's periodic images. Each functional takes the same structure, which r²SCAN+rVV10 in our DFT code relaxed, mostly from a learned potential's proposal. Each element's binding energies are tied to one measured line, so the functionals' agreement on their size shows little, and it's their changes between members that test them. The runs have a frozen core, and on our test molecules r²SCAN's 2p shifts of Al, Si, P and S were on average 6 to 7% larger than all-electron PySCF's, by up to 0.6 eV, and some metals' were off by as large a share or more. A small shift whose initial- and final-state parts nearly cancel can be off by a larger one. A member with unlike atoms of an element gives the sort that its note names. Unless the quantity names an element, that atom can be of another element from one member to the next, as the one that binds comes first. Outside metals each face has its own zero, its vacuum level, so a change of binding energy between faces includes that of their potentials, and spectra wouldn't show it as it stands. Members can differ in their site and coverage, and their own records have the known errors."], "members": [{"member": "α-cristobalite SiO₂(101) with 4.9 single silanols per nm²", "note": "1s of O in SiMe3(OH) (which has no bond to the surface), bonded to H and Si; its sort is unchecked against measurements", "r²SCAN": 538.06, "HSE06": 538.02, "PBEsol": 538.06}, {"member": "hydroxylated monoclinic HfO₂(-111), with 2.3 terminal OH and 2.3 bridging OH per nm²", "note": "1s of O in SiMe3(OH), bonded to H and Si, and to Hf of the surface; its sort is unchecked against measurements", "r²SCAN": 537.14, "HSE06": 537.12, "PBEsol": 537.11}], "agreement": {"margin": 0.1, "all methods": {"on_each_member's_sign": {"agree": 2, "disagree": 0}, "on_each_pair's_order": {"agree": 1, "disagree": 0}}, "HSE06 against r²SCAN": {"on_each_member's_sign": {"agree": 2, "disagree": 0}, "on_each_pair's_order": {"agree": 1, "disagree": 0}, "mean_difference": -0.03, "mean_absolute_difference_as_percent_of_the_mean_size": 0.0, "mean_absolute_difference_in_changes_between_members_as_percent_of_their_mean_size": 2.2}, "PBEsol against r²SCAN": {"on_each_member's_sign": {"agree": 2, "disagree": 0}, "on_each_pair's_order": {"agree": 1, "disagree": 0}, "mean_difference": -0.015, "mean_absolute_difference_as_percent_of_the_mean_size": 0.0, "mean_absolute_difference_in_changes_between_members_as_percent_of_their_mean_size": 3.3}}}, {"quantity": "shift from free SiMe3(OH)'s O bonded to H and Si, in eV", "methods_and_checks": ["Plane-wave PAW DFT in VASP 6.6.1, as the difference of total energies with and without a core hole, corrected on a surface for the hole's periodic images. Each functional takes the same structure, which r²SCAN+rVV10 in our DFT code relaxed, mostly from a learned potential's proposal. Each element's binding energies are tied to one measured line, so the functionals' agreement on their size shows little, and it's their changes between members that test them. The runs have a frozen core, and on our test molecules r²SCAN's 2p shifts of Al, Si, P and S were on average 6 to 7% larger than all-electron PySCF's, by up to 0.6 eV, and some metals' were off by as large a share or more. A small shift whose initial- and final-state parts nearly cancel can be off by a larger one. A member with unlike atoms of an element gives the sort that its note names. Unless the quantity names an element, that atom can be of another element from one member to the next, as the one that binds comes first. Outside metals each face has its own zero, its vacuum level, so a change of binding energy between faces includes that of their potentials, and spectra wouldn't show it as it stands. Members can differ in their site and coverage, and their own records have the known errors."], "members": [{"member": "α-cristobalite SiO₂(101) with 4.9 single silanols per nm²", "note": "1s of O in SiMe3(OH) (which has no bond to the surface), bonded to H and Si; counted from free SiMe3(OH)'s O bonded to H and Si; its sort is unchecked against measurements", "r²SCAN": -0.07, "HSE06": -0.07, "PBEsol": -0.08}, {"member": "hydroxylated monoclinic HfO₂(-111), with 2.3 terminal OH and 2.3 bridging OH per nm²", "note": "1s of O in SiMe3(OH), bonded to H and Si, and to Hf of the surface; counted from free SiMe3(OH)'s O bonded to H and Si; its sort is unchecked against measurements", "r²SCAN": -0.99, "HSE06": -0.97, "PBEsol": -1.03}], "agreement": {"margin": 0.1, "all methods": {"on_each_member's_sign": {"agree": 1, "disagree": 0, "too_close_to_tell": 1}, "on_each_pair's_order": {"agree": 1, "disagree": 0}}, "HSE06 against r²SCAN": {"on_each_member's_sign": {"agree": 1, "disagree": 0, "too_close_to_tell": 1}, "on_each_pair's_order": {"agree": 1, "disagree": 0}, "mean_difference": 0.01, "mean_absolute_difference_as_percent_of_the_mean_size": 1.9, "mean_absolute_difference_in_changes_between_members_as_percent_of_their_mean_size": 2.2}, "PBEsol against r²SCAN": {"on_each_member's_sign": {"agree": 1, "disagree": 0, "too_close_to_tell": 1}, "on_each_pair's_order": {"agree": 1, "disagree": 0}, "mean_difference": -0.025, "mean_absolute_difference_as_percent_of_the_mean_size": 4.7, "mean_absolute_difference_in_changes_between_members_as_percent_of_their_mean_size": 3.3}}}, {"quantity": "C 1s binding energy from the clean face's vacuum level, in eV", "methods_and_checks": ["Plane-wave PAW DFT in VASP 6.6.1, as the difference of total energies with and without a core hole, corrected on a surface for the hole's periodic images. Each functional takes the same structure, which r²SCAN+rVV10 in our DFT code relaxed, mostly from a learned potential's proposal. Each element's binding energies are tied to one measured line, so the functionals' agreement on their size shows little, and it's their changes between members that test them. The runs have a frozen core, and on our test molecules r²SCAN's 2p shifts of Al, Si, P and S were on average 6 to 7% larger than all-electron PySCF's, by up to 0.6 eV, and some metals' were off by as large a share or more. A small shift whose initial- and final-state parts nearly cancel can be off by a larger one. A member with unlike atoms of an element gives the sort that its note names. Unless the quantity names an element, that atom can be of another element from one member to the next, as the one that binds comes first. Outside metals each face has its own zero, its vacuum level, so a change of binding energy between faces includes that of their potentials, and spectra wouldn't show it as it stands. Members can differ in their site and coverage, and their own records have the known errors."], "members": [{"member": "α-cristobalite SiO₂(101) with 4.9 single silanols per nm²", "note": "1s of C in SiMe3(OH) (which has no bond to the surface), bonded to 3 H and Si; its sort is unchecked against measurements", "r²SCAN": 289.96, "HSE06": 289.99, "PBEsol": 289.99}, {"member": "hydroxylated monoclinic HfO₂(-111), with 2.3 terminal OH and 2.3 bridging OH per nm²", "note": "1s of C in SiMe3(OH), bonded to 3 H and Si; its sort is unchecked against measurements", "r²SCAN": 289.38, "HSE06": 289.43, "PBEsol": 289.39}], "agreement": {"margin": 0.1, "all methods": {"on_each_member's_sign": {"agree": 2, "disagree": 0}, "on_each_pair's_order": {"agree": 1, "disagree": 0}}, "HSE06 against r²SCAN": {"on_each_member's_sign": {"agree": 2, "disagree": 0}, "on_each_pair's_order": {"agree": 1, "disagree": 0}, "mean_difference": 0.04, "mean_absolute_difference_as_percent_of_the_mean_size": 0.0, "mean_absolute_difference_in_changes_between_members_as_percent_of_their_mean_size": 3.4}, "PBEsol against r²SCAN": {"on_each_member's_sign": {"agree": 2, "disagree": 0}, "on_each_pair's_order": {"agree": 1, "disagree": 0}, "mean_difference": 0.02, "mean_absolute_difference_as_percent_of_the_mean_size": 0.0, "mean_absolute_difference_in_changes_between_members_as_percent_of_their_mean_size": 3.4}}}, {"quantity": "shift from free SiMe3(OH)'s C bonded to 3 H and Si, in eV", "methods_and_checks": ["Plane-wave PAW DFT in VASP 6.6.1, as the difference of total energies with and without a core hole, corrected on a surface for the hole's periodic images. Each functional takes the same structure, which r²SCAN+rVV10 in our DFT code relaxed, mostly from a learned potential's proposal. Each element's binding energies are tied to one measured line, so the functionals' agreement on their size shows little, and it's their changes between members that test them. The runs have a frozen core, and on our test molecules r²SCAN's 2p shifts of Al, Si, P and S were on average 6 to 7% larger than all-electron PySCF's, by up to 0.6 eV, and some metals' were off by as large a share or more. A small shift whose initial- and final-state parts nearly cancel can be off by a larger one. A member with unlike atoms of an element gives the sort that its note names. Unless the quantity names an element, that atom can be of another element from one member to the next, as the one that binds comes first. Outside metals each face has its own zero, its vacuum level, so a change of binding energy between faces includes that of their potentials, and spectra wouldn't show it as it stands. Members can differ in their site and coverage, and their own records have the known errors."], "members": [{"member": "α-cristobalite SiO₂(101) with 4.9 single silanols per nm²", "note": "1s of C in SiMe3(OH) (which has no bond to the surface), bonded to 3 H and Si; counted from free SiMe3(OH)'s C bonded to 3 H and Si; its sort is unchecked against measurements", "r²SCAN": 0.1, "HSE06": 0.1, "PBEsol": 0.07}, {"member": "hydroxylated monoclinic HfO₂(-111), with 2.3 terminal OH and 2.3 bridging OH per nm²", "note": "1s of C in SiMe3(OH), bonded to 3 H and Si; counted from free SiMe3(OH)'s C bonded to 3 H and Si; its sort is unchecked against measurements", "r²SCAN": -0.48, "HSE06": -0.45, "PBEsol": -0.53}], "agreement": {"margin": 0.1, "all methods": {"on_each_member's_sign": {"agree": 1, "disagree": 0, "too_close_to_tell": 1}, "on_each_pair's_order": {"agree": 1, "disagree": 0}}, "HSE06 against r²SCAN": {"on_each_member's_sign": {"agree": 1, "disagree": 0, "too_close_to_tell": 1}, "on_each_pair's_order": {"agree": 1, "disagree": 0}, "mean_difference": 0.015, "mean_absolute_difference_as_percent_of_the_mean_size": 5.2, "mean_absolute_difference_in_changes_between_members_as_percent_of_their_mean_size": 5.2}, "PBEsol against r²SCAN": {"on_each_member's_sign": {"agree": 1, "disagree": 0, "too_close_to_tell": 1}, "on_each_pair's_order": {"agree": 1, "disagree": 0}, "mean_difference": -0.04, "mean_absolute_difference_as_percent_of_the_mean_size": 13.8, "mean_absolute_difference_in_changes_between_members_as_percent_of_their_mean_size": 3.4}}}]}